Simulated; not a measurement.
{"formula": "Cr13Mn3", "space_group": "Amm2", "property": "magnetocrystalline anisotropy and orbital moments", "method": {"name": "r²SCAN with spin–orbit coupling, in the projected form, by second variation, summed by tetrahedra, without the spins' canting", "program": "dft", "known_error": "On 20 ferromagnetic metals in our tests, given their measured structures and orders, it had the measured easy direction for 16 and the anisotropy constant within a factor of two for 10, but another order can reverse its sign. r²SCAN has no unique form for spins that can tilt. On 60 random magnets with small cells, in the DFT code but with smearing, older PAW data and coarser k-meshes, the spin–orbit part in its multicollinear form, which we trust less, differed from the projected form's by a median of 21%, and had the other sign for 6."}, "notes": ["The anisotropy is for 0 K, and includes the dipolar energy. We haven't tested the orbital moments against measurements.", "The remaining notes are on the crystal's structure and ground state.", "r²SCAN puts the magnetic metals Cr, Fe and Co too low in energy beside many of their compounds, so one that has been made can seem unstable, most of all where that element is among its competing phases.", "r²SCAN can give a metal moments that are too large, or that the real one lacks, and can choose the wrong order.", "r²SCAN's large moments on Cr made several metals' volumes over 5% too large in our tests."], "structure": {"cell": {"a": 5.97, "b": 8.459, "c": 8.464}, "sites": [["Cr", "2a", 0, 0, 0], ["Cr", "2a", 0, 0, 0.4977], ["Cr", "2b", 0.5, 0, 0.0002], ["Cr", "4c", 0.2493, 0, 0.248], ["Cr", "4d", 0, 0.2486, 0.2487], ["Cr", "4e", 0.5, 0.251, 0.7487], ["Cr", "8f", 0.2494, 0.2494, -0.0013], ["Mn", "2b", 0.5, 0, 0.4964], ["Mn", "4c", 0.2493, 0, 0.7495]], "relaxed_in": "r²SCAN", "starting_structure": "a calculated one from the Alexandria database"}, "values": {"anisotropy_constant_MJ_per_m3": 0.039, "anisotropy_energy_meV_per_magnetic_atom": 0.0032, "easy_axis": "b", "hard_axis": "a", "direction_is_clear_of_the_k_point_error": true, "orbital_moments_μB": {"spins along b": {"Cr1": -0.012, "Cr2": -0.014, "Cr3": -0.013, "Cr4": -0.012, "Cr5": -0.01, "Cr6": -0.011, "Cr7": -0.011, "Mn1": 0.006, "Mn2": 0.007}, "spins along c": {"Cr1": -0.01, "Cr2": -0.011, "Cr3": -0.01, "Cr4": -0.01, "Cr5": -0.013, "Cr6": -0.014, "Cr7": -0.013, "Mn1": 0.009, "Mn2": 0.008}}}, "ground_state": {"method": "r²SCAN", "program": "dft", "energy_above_hull_meV_per_atom": 24, "magnetic_order": "ferrimagnetic"}, "notes_on_the_results": {"notes": ["In the calculated order, spins are opposed in all of the Cr1–Cr4 pairs at 2.57 Å and in all of the Cr4–Cr5 pairs at 2.58 Å. An element's sites are numbered as they come in the structure. The real crystal's pattern can be another.", "Spin–orbit coupling is added to the collinear state by second variation. In r²SCAN the spin moments within atomic spheres are Cr1 −2.60, Cr2 −2.71, Cr3 −2.62, Cr4 2.58, Cr5 −2.62, Cr6 −2.71, Cr7 2.70, Mn1 −3.50, Mn2 3.52 μB. The magnetic atoms are taken to be those of Cr1, Cr2, Cr3, Cr4, Cr5, Cr6, Cr7, Mn1 and Mn2.", "The easiest direction is b. Spins along c cost 0.0032 meV per magnetic atom more, and along a, the hardest, 0.0036. The barrier between the first two is K = 0.0388 MJ/m³, to within about 0.0067 from the k-points and how they are summed.", "In meV per magnetic atom, the energy along c less that along b is made of +0.0029 from spin–orbit coupling in second variation with smearing, +0.0002 from removing the smearing and +0.0001 from the dipolar fields between the atoms (without a sample's shape). Half the change in each element's spin–orbit energy is Cr +0.0010, Mn +0.0019. That splits what two elements cause together equally between them, and would add up to the first part if second order were exact.", "Orbital moments are means over a site's atoms, projected on orthogonalised (Löwdin) atomic orbitals, in second variation, and positive where parallel to the atom's spin.", "The dipolar part is summed over the spin density of the run without spin–orbit coupling. It leaves out each atom's field on itself, taking an atom to be all the points that lie nearest to it.", "In its projected form, r²SCAN sees the spin density only along the direction that is being tested, so a tilt of the spins away from that direction has no exchange field. Symmetry lets the spins cant when they lie along some of these directions. The projected form leaves out the energy of that canting, which can exceed the whole anisotropy, and reverse its sign.", "The finest k-mesh has 2,000 points. The directions' energies are summed on it by tetrahedra, which have no smearing but converge more slowly with the k-mesh. The density, the spin and orbital moments and the elements' shares have a Gaussian smearing of 0.1 eV. The PAW data and the cutoff, of 528 eV, are the defaults of the DFT code."]}, "run_times": {"this_property": ["r²SCAN single point (16 atoms, 250 k-points, spin-polarised): 46 s on 8 vCPUs (Intel Xeon).", "NumPy and SciPy, dipolar sum over the spin density: 6 s on 8 vCPUs (Intel Xeon).", "r²SCAN single point with force-theorem magnetic anisotropy, continued from the converged state (16 atoms, 250 k-points, 2,000-point k-mesh for the non-self-consistent bands, spin-polarised): 9.5 min on 8 vCPUs (Intel Xeon).", "Together these used 83 vCPU-minutes."]}}